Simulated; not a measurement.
{"formula": "Hf3Fe2Co", "space_group": "P4/mmm", "property": "orbital make-up of the electronic states", "method": {"name": "r²SCAN, with Löwdin's projections of the states", "program": "our DFT code", "known_error": "In our tests on 61 crystals, our DFT code and VASP agreed within 0.05 eV on a centre and 1 point on a share nine times in ten, but another choice of orbitals often changes a share by 10 to 60% of itself, and typically moves a centre by 0.1 eV, or by 0.3 for an early metal's d and 0.7 for a metal's p."}, "notes": ["Our DFT code projects the states on free atoms' orbitals, made orthogonal by Löwdin's method, and our own script averages over energy, so counts and shares are approximate.", "A shell's centre is the mean energy of the middle 80% of its filled states, over all its element's atoms, and its marks are the means around their 10% and 90% points. Its count includes its share of the bonds, so a formally empty shell has one too.", "Energies are from the Fermi level, and states are counted down to −12 eV, or −17 for Hf 5d. A shell may have gaps between its marks, so its centre is a mean and needn't be a level. Weight in a distant band can pull a mark far out, and the centre too.", "Densities of states are of both spins, and are converged to about 5%, except beside narrow peaks and in dips. Those at the Fermi level are averaged over about 0.1 eV, so beside a steep edge they take in its tail.", "The rest of the states lies in shells that aren't named, such as most elements' outer s, or in no orbital, as between the atoms. Most metals' empty p shells aren't projected on, so their neighbours' counts and shares take in part of that weight.", "These states are calculated without spin–orbit coupling, which would split Hf 5d.", "The remaining notes are on the crystal's structure and ground state.", "r²SCAN puts the magnetic metals Cr, Fe and Co too low in energy beside many of their compounds, so one that has been made can seem unstable, most of all where that element is among its competing phases.", "r²SCAN can give a metal moments that are too large, or that the real one lacks, and can choose the wrong order."], "caution": "The crystal's structure or ground state is in some doubt; see the notes after the results.", "structure": {"cell": {"a": 3.139, "c": 9.497}, "sites": [["Hf", "1a", 0, 0, 0], ["Hf", "2g", 0, 0, 0.3302], ["Fe", "2h", 0.5, 0.5, 0.167], ["Co", "1d", 0.5, 0.5, 0.5]], "relaxed_in": "r²SCAN", "starting_structure": "a calculated one from the Alexandria database"}, "values": {"filled_shells": {"Hf 5d": {"electrons_per_atom": 3.2, "centre_eV": -2.48, "lower_mark_eV": -4.3, "upper_mark_eV": -0.9}, "Fe 3d": {"electrons_per_atom": 6.9, "centre_eV": -1.7, "lower_mark_eV": -3.2, "upper_mark_eV": -0.7}, "Co 3d": {"electrons_per_atom": 7.8, "centre_eV": -2.42, "lower_mark_eV": -3.8, "upper_mark_eV": -1.3}}, "states_at_the_fermi_level_per_eV_per_atom": 0.44, "mean_states_per_eV_per_atom_in_ranges_from_the_fermi_level": {"−1.5 to 0 eV": 1.18, "−0.3 to 0 eV": 0.41, "0 to 0.3 eV": 0.54, "0 to 1.5 eV": 0.7}, "shares_at_the_fermi_level_percent": {"Hf 5d": 43, "Fe 3d": 25, "Co 3d": 11, "the rest": 21}, "states_at_the_fermi_level_per_eV_per_atom_of_its_element": {"Hf 5d": 0.38, "Fe 3d": 0.34, "Co 3d": 0.29}}, "ground_state": {"method": "r²SCAN", "program": "our DFT code", "energy_above_hull_meV_per_atom": 46, "magnetic_order": "antiferromagnetic", "kind_of_order_is_decided_in_this_method": false}, "notes_on_the_results": {"notes": ["Within 1.5 eV of the Fermi level the density of states, per eV and atom and averaged over about 0.1 eV, is highest (2.69) at −1.45 eV. It stays above half of that from −2.28 to −0.88 eV, which reaches beyond those 1.5 eV. Within 1.5 eV of the Fermi level it is lowest (0.38) at −0.40 eV.", "The remaining notes are on the crystal's structure and ground state.", "The magnetic order is undecided, since the lowest states are too close to rank with confidence.", "In its magnetic order, a distortion strains the crystal by up to 0.9%, which is averaged out in the structure that is given."]}, "run_times": {"this_property": ["Our DFT code, r²SCAN single point with density of states (12 atoms, 264 k-points, 1,617-point k-mesh for the density of states, spin-polarised): 65 s on 16 vCPUs (AMD EPYC)."]}}